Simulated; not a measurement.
{"formula": "CuHgF4", "space_group": "I4/mcm", "property": "effective masses", "method": {"name": "r²SCAN without spin–orbit coupling or phonons, as the bare bands' conductivity masses, averaged over each edge's carriers at 300 K", "program": "The DFT code and BoltzTraP2 26.3.1", "known_error": "We have no test on magnets or on bands as narrow as its holes', whose masses depend strongly on the functional, and whose real carriers often hop as small polarons."}, "notes": ["A carrier's mass is the harmonic mean over directions.", "The distance to the next band is the least at one k-point, among the states within 0.1 eV of the edge.", "The moments are held in their order, which a real crystal may have lost at 300 K. Another order, even of nearly the same energy, can halve or double a heavy mass.", "Values are capped at 50 mₑ. A heavier mass is only rough, and the interpolation's noise can make it far too light.", "The remaining notes are on the crystal's structure and ground state.", "r²SCAN can choose the wrong magnetic order, or give one to a crystal that really has none."], "caution": "Some of these results are doubtful; see the notes after them.", "values": {"electron_mass_mₑ": 0.47, "electron_masses_by_direction_mₑ": {"in the ab plane": 0.47, "along c": 0.49}, "electron_density_of_states_mass_mₑ": 0.46, "effective_density_of_conduction_states_at_300_K_per_cm3": 7.9e+18, "distance_to_the_next_conduction_band_of_its_spin_eV": 0.47, "hole_mass_mₑ": 49, "hole_masses_by_direction_mₑ": {"in the ab plane": 36, "along c": "over 50"}, "hole_density_of_states_mass_mₑ": 22, "effective_density_of_valence_states_at_300_K_per_cm3": 2.5e+21, "distance_to_the_next_valence_band_of_its_spin_eV": 0.0}, "structure": {"cell": {"a": 5.441, "c": 10.43}, "sites": [["Cu", "4d", 0, 0.5, 0], ["Hg", "4a", 0, 0, 0.25], ["F", "16l", 0.178, 0.678, 0.1252]], "relaxed_in": "r²SCAN", "starting_structure": "a calculated one, made by putting other elements into a structure from the Materials Project or the Crystallography Open Database and relaxing it with the learned potential PET-OMat"}, "ground_state": {"method": "r²SCAN", "program": "dft", "energy_above_hull_meV_per_atom": 0, "magnetic_order": "antiferromagnetic"}, "notes_on_the_results": {"notes": ["Holes: 36.3 mₑ in the ab plane and 150 along c, with a harmonic mean of 48.6. Their density-of-states mass, with all bands and valleys, is 21.8 mₑ. At the edge's own wavevector, the next band of its spin lies 0.03 eV lower. Among the states within 0.1 eV of the edge, that vertical distance falls to zero.", "HSE06 puts a band edge in another valley, so the masses may differ from these.", "The gap of these bands, 1.78 eV, is well under HSE06's, 3.78, but HSE06 can overstate the gaps of such compounds, so either may be the nearer.", "The magnetic cell is twice as large as the crystal's primitive cell. That folds the bands, so the next band can be the same one, brought from another wavevector.", "The remaining notes are on the crystal's structure and ground state.", "Without a U, the gap in r²SCAN of a compound with moments on an open d shell can be several times too narrow."]}, "run_times": {"this_property": ["r²SCAN single point with band energies, 6 runs (24 atoms, 128 k-points, spin-polarised): from 10 s (bands at 1 k-point) to 80 s (bands at 320 k-points) on 16 vCPUs, summing to 4.0 min.", "BoltzTraP2, band interpolation and Boltzmann transport (24 atoms, 20 bands, 117 irreducible k-points): 9 s on 4 vCPUs (AMD EPYC).", "Together these used 65 vCPU-minutes."]}}